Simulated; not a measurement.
{"formula": "La2Au3Sb", "space_group": "Fmmm", "property": "optical response and colour of a metal", "method": {"name": "r²SCAN", "program": "dft", "known_error": "In our tests on 21 metals, its reflectance near 633 nm missed the measured one by 4 percentage points in the median, but by 19 to 28 in copper, TiN and AuAl₂, and in an earlier test by 38 in VN."}, "notes": ["The spectrum is that of independent particles, without local fields or spin–orbit coupling. The free electrons' damping isn't calculated, but taken as 0.1 eV. The transitions between bands are smeared by 0.1 eV, and their lifetimes, which would smooth peaks and dips, are left out.", "A reflectance is a flat surface's at normal incidence, and the colour is that of its mirror reflection in daylight. They and ε are means over polarisations. The film is free-standing and has that mean ε, and the sunlight is AM1.5G. The sphere is far smaller than the wavelength, and a value for a range is a mean over photon energy.", "r²SCAN puts the filled d bands of Au too high, so any transitions from them begin too low, in a true metal by some tenths of an eV. r²SCAN misplaces the f levels of La, so the transitions from or to them are unreliable.", "The lowest plasmon is taken as the first energy at which ε₁ rises through zero with an ε₂ under 2, or under 5 if that zero is sharp. The strongest peak of energy loss can lie far higher. Over 8 eV ε₁ often grazes zero, so the plasmon can be many eV wide, and another zero could have counted. Its energy hasn't been tested against measurement."], "caution": "The crystal's structure or ground state is in some doubt; see the notes after the results.", "values": {"unscreened_plasma_energy_of_free_electrons_eV": 2.47, "polarisation_of_plasmon_and_onset": "none, as they are those of the mean ε", "lowest_plasmon_eV": 11.58, "interband_onset_eV": null, "reflectance_percent": {"450 nm": 43, "550 nm": 45, "633 nm": 48, "650 nm": 49}, "permittivity_at_633_nm": {"ε1": 2.7, "ε2": 17}, "interband_ε2": {"0.5 eV": 46, "0.75 eV": 28, "1 eV": 20, "1.25 eV": 16, "1.5 eV": 24, "2 eV": 17, "3 eV": 12, "5 eV": 9.4}, "colour_CIELAB": {"L*": 73, "a*": 2, "b*": 3, "C*": 3}, "sunlight_absorbed_by_an_opaque_piece_percent": 51, "daylight_through_a_10_nm_film_percent": 30, "width_of_hyperbolic_range_eV": 0.0, "absorption_of_a_small_sphere_in_water_um2_per_um3": {"400 to 700 nm": 16, "700 to 1350 nm": 5.6}, "mean_interband_ε2_from_800_to_2500_nm": 25}, "structure": {"cell": {"a": 7.707, "b": 9.605, "c": 16.47}, "sites": [["La", "8f", 0.25, 0.25, 0.25], ["La", "8g", 0.2345, 0, 0], ["Au", "8i", 0, 0, 0.1657], ["Au", "16m", 0, 0.2489, 0.0832], ["Sb", "8i", 0, 0, 0.3351]], "relaxed_in": "r²SCAN", "starting_structure": "a calculated one from the Alexandria database"}, "ground_state": {"method": "r²SCAN", "program": "dft", "energy_above_hull_meV_per_atom": 36, "magnetic_order": "none"}, "notes_on_the_results": {"notes": ["The free electrons' plasma energy is 2.47 eV (2.4 along a, 2.5 along b and 2.5 along c). The mean ε₁ first rises through zero at 0.76 eV, but with an ε₂ of 29 that is too damped to count as a plasmon. The lowest zero that is sharp, or has little loss, is the plasmon at 11.58 eV.", "Up to 8 eV, the mean ε₂ of the transitions between bands has a local peak of 24 at 1.5 eV. It is already over 1 at 0.3 eV, the lowest energy that is looked at, so no onset is given. A clear window, in which it stays under 1 just above the plasmon, is looked for only where the plasmon lies under 5 eV.", "At 633 nm, depending on the polarisation, it reflects 47% along a, 51% along b and 47% along c, a contrast of 4 points.", "The absorption of a small sphere of it in water has no strong, clear peak between 0.5 and 5 eV, but rises to 52 μm² per μm³ by 5 eV. The sphere's plasmon needs ε₁ near −3.5 and a small ε₂.", "From 5.90 eV to 6.94 eV, ε₁ is negative for one polarisation and positive for another, and that is the widest of several such stretches. But to count as hyperbolic it has to be larger in size than ε₂ in both, and no such range is 0.05 eV wide. Within that stretch it comes nearest at 6.64 eV, where ε is 1.2 + 4.9i along a, −2.6 + 4.8i along b and −3.5 + 4.8i along c.", "The remaining notes are on the crystal's structure and ground state.", "Learned potentials relaxed some other structures of this formula and put them higher, and DFT didn't calculate them, so one may still be lower."]}, "run_times": {"this_property": ["r²SCAN single point with independent-particle optics (12 atoms, 192 k-points, 48-point k-mesh for the optics, 228 bands, k·p interpolation between the k-points): 3.3 min on 4 vCPUs (AMD EPYC)."]}}